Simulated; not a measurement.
{"formula": "La4BiSb2As", "space_group": "P2/m", "property": "band gap", "method": {"name": "HSE06, without phonons or spin–orbit coupling, but for the values that name the coupling", "program": "dft", "known_error": "In our tests HSE06 closed several narrow gaps, of up to 0.3 eV, and an optical one of 0.75 eV. A zero can also be false where the real crystal has a lower symmetry."}, "structure": {"cell": {"a": 7.92, "b": 4.569, "c": 7.931, "beta": 109.42}, "sites": [["La", "2m", 0.2415, 0, 0.739], ["La", "2n", 0.2475, 0.5, 0.2579], ["Bi", "1a", 0, 0, 0], ["Sb", "1e", 0.5, 0.5, 0], ["Sb", "1g", 0.5, 0, 0.5], ["As", "1f", 0, 0.5, 0.5]], "relaxed_in": "r²SCAN+rVV10", "starting_structure": "a calculated one from the Alexandria database"}, "values": {"band_gap_eV": 0.0, "band_gap_with_spin_orbit_eV": 0.0}, "ground_state": {"method": "r²SCAN+rVV10", "program": "dft", "energy_above_hull_meV_per_atom": 26, "band_gap_eV": 0.0, "band_gap_with_spin_orbit_eV": 0.0, "magnetic_order": "none"}, "notes_on_the_results": {"notes": ["The valence and conduction bands overlap, by at least 0.35 eV.", "When HSE06 is made self-consistent with spin–orbit coupling, any gap is still under 0.05 eV.", "The remaining notes are on the crystal's structure and ground state.", "Spin–orbit coupling takes the ground state's density of states at the Fermi level from 0.06 to 0.09 per eV per atom."]}, "run_times": {"this_property": ["HSE06 single point with band energies (8 atoms, 54 k-points, bands at 5 k-points): 24 s on 16 vCPUs (AMD EPYC).", "HSE06+SOC single point with band energies (8 atoms, 54 k-points, bands at 1 k-point): 2.0 min on 32 vCPUs (AMD EPYC).", "Together these used 70 vCPU-minutes."]}}